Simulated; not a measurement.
{"material": "amorphous Si₂₉S₇₁", "nominal_atomic_percent": {"S": 71.0, "Si": 29.0}, "how_its_cells_were_made": "A learned potential (a NEP) cooled 6 melts of about 100 atoms (starting temperature 1200 K) at 0.7 K/ps, under 0.3 GPa, and another, PET-MAD, annealed them. VASP, in r²SCAN+rVV10 without spin, then relaxed each glass's atoms and volume at 0 K. The melts were cooled under a load, which was chosen to bring six trial glasses near their measured densities. So fast a quench leaves more disorder than a real glass has, and the composition may really crystallise or unmix.", "cell": "Number 5 of 6. One cell's values scatter about the glass's.", "atoms_in_the_cell": {"S": 71, "Si": 29}, "structure": {"method": "A learned potential's quench, last relaxed in r²SCAN+rVV10 by our DFT code.", "cubic_cell_side_angstrom": 14.227, "positions_angstrom": {"S": [[2.07, 9.5, 4.17], [10.49, 11.93, 6.13], [9.24, 7.42, 5.35], [5.65, 3.2, 6.11], [7.07, 11.52, 14.21], [4.34, 10.23, 12.94], [12.2, 11.19, 9.68], [1.49, 11.03, 0.87], [12.51, 12.22, 5.89], [11.79, 5.14, 4.46], [8.74, 8.6, 9.37], [7.29, 7.92, 2.59], [10.81, 13.46, 11.83], [3.66, 13.8, 11.05], [4.71, 10.63, 2.31], [1.13, 5.93, 3.94], [1.51, 6.34, 11.93], [3.68, 2.4, 9.09], [13.84, 2.53, 5.21], [9.29, 0.49, 9.26], [7.1, 11.46, 10.86], [5.55, 2.44, 0.45], [3.01, 2.99, 12.47], [13.29, 5.3, 7.56], [0.17, 1.08, 2.06], [5.38, 9.12, 8.74], [7.04, 8.28, 12.49], [11.38, 6.16, 7.71], [8.81, 1.96, 1.37], [8.3, 12.77, 3.4], [12.69, 7.21, 13.8], [0.26, 13.77, 3.39], [2.66, 7.88, 1.43], [5.81, 0.94, 3.32], [7.22, 4.37, 3.12], [7.63, 5.2, 0.03], [11.09, 2.62, 6.95], [11.08, 0.53, 10.25], [10.08, 6.37, 2.05], [4.32, 5.63, 13.82], [6.2, 3.88, 11.39], [7.5, 0.6, 12.42], [12.27, 8.72, 3.36], [1.53, 10.88, 10.32], [11.19, 0.49, 4.08], [4.31, 10.87, 8.3], [4.24, 6.69, 4.5], [3.16, 1.15, 5.8], [5.88, 14.1, 8.35], [12.66, 4.75, 11.7], [2.31, 13.48, 8.1], [3.48, 3.47, 3.3], [12.56, 8.52, 5.4], [7.71, 11.3, 7.58], [10.48, 9.72, 2.98], [8.27, 2.31, 9.32], [12.4, 8.0, 10.43], [12.93, 13.85, 7.07], [4.12, 13.39, 0.29], [8.17, 0.41, 6.03], [0.78, 0.1, 0.31], [2.48, 4.5, 6.72], [0.12, 13.74, 10.97], [10.09, 9.84, 12.45], [10.85, 0.16, 13.7], [9.65, 6.37, 11.82], [9.55, 3.11, 12.39], [5.33, 12.44, 5.33], [0.77, 4.59, 0.33], [13.27, 10.7, 12.73], [2.32, 13.41, 3.32]], "Si": [[12.24, 1.23, 5.82], [2.24, 13.0, 1.22], [4.59, 2.15, 4.58], [7.99, 6.0, 1.96], [7.21, 10.08, 9.25], [4.97, 11.43, 0.36], [12.52, 3.96, 6.08], [2.72, 9.87, 2.16], [9.33, 7.93, 3.26], [3.75, 2.8, 7.02], [2.42, 4.9, 13.21], [2.52, 7.5, 3.54], [9.13, 1.4, 13.57], [6.44, 10.33, 12.54], [7.27, 3.45, 1.2], [6.84, 13.78, 4.61], [4.91, 3.71, 13.1], [9.63, 13.51, 4.91], [1.93, 12.95, 10.14], [13.86, 11.67, 10.94], [8.92, 8.35, 11.49], [7.79, 2.45, 11.4], [5.79, 12.18, 7.4], [2.92, 5.02, 4.68], [3.92, 0.27, 9.05], [11.9, 9.86, 11.33], [11.75, 6.64, 11.95], [14.03, 5.72, 13.05], [11.26, 6.82, 5.67]]}}, "density": {"method": "The volume that VASP's r²SCAN+rVV10 gave after the learned potential's quench.", "known_error": "It was about 4% under the measured density in 32 chalcogenide glasses and films.", "g_per_cm3": 1.78}, "thermal_conductivity": {"method": "Calculated by the harmonic theory of Allen and Feldman, in r²SCAN+rVV10 without spin, by our plane-wave PAW DFT code. That relaxed the cell's atoms again at its volume, to 0.003 eV/Å, and found its force constants by perturbation theory, at 300 eV and Γ. They were interpolated to 4×4×4 wavevectors, with the long-ranged forces of the Born charges. A mode's diffusivity sums its couplings to the others by the heat flux, and we gave that sum's delta function a Gaussian's standard deviation of 0.79 meV, which is four spacings of the lower half of the modes. The modes have Bose–Einstein statistics, and the structure is frozen at every temperature. Anharmonicity, the long free paths of sound waves, any electrons' heat and a film's interfaces are left out.", "known_error": "It usually reads low, and it failed its check on changes. For about 35 chalcogenide glasses and films at room temperature, it gave a median of about 0.75 of the measured value, and 0.6 to 1.15 for eight in ten. Most bulk selenides read about 0.7, as did Ge₂Sb₂Te₅, the best-measured film, while one laboratory's films and two Te-rich glasses mostly read high. It followed the changes among bulk Ge–Ga–Se glasses, but among like tellurides it did worse than assuming none. Other temperatures are unchecked, and many such glasses soften or crystallise below 600 K.", "cautions": ["Some of these results are doubtful; see the notes after them."], "at_300_k_w_per_m_k": 0.202, "along_x_y_and_z_at_300_k_w_per_m_k": [0.242, 0.203, 0.161], "by_temperature_w_per_m_k": {"100 K": 0.142, "150 K": 0.166, "200 K": 0.183, "250 K": 0.194, "300 K": 0.202, "400 K": 0.212, "500 K": 0.217, "600 K": 0.22}, "notes_on_the_results": {"cautions": ["In this cell, some interpolated modes away from Γ are imaginary, and are left out.", "In this cell, halving or doubling the Gaussian changes the value at 300 K by 12%."]}}, "dielectric_response": {"method": "Perturbation theory in r²SCAN+rVV10 by our DFT code, on one shifted k-point, with the ions' part from the harmonic modes at Γ. One soft mode can dominate that part in a cell.", "known_error": "These weren't checked against measurements, and defect levels in a quenched cell's gap can inflate them. In 99 chalcogenide cells the electronic constant was a median 6% above that of a method in VASP, and the static one 9%.", "electronic_dielectric_constant": 3.45, "static_dielectric_constant": 4.3, "mean_born_charges_e": {"S": -0.92, "Si": 2.26}}, "run_times": ["r²SCAN+rVV10 relaxation, perturbation theory with a field and Allen–Feldman sums in our DFT code (100 atoms): 464 s on 16 vCPUs (AMD EPYC)."]}